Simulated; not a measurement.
{"formula": "Mn2NbV3O12", "space_group": "C2/m", "property": "refractive index and optical absorption", "method": {"name": "r²SCAN+U by independent particles, moved to HSE06's gap, without excitons, local fields, phonons or spin–orbit coupling", "program": "dft", "known_error": "We have no test on magnets, and in our tests on 54 other crystals with direct gaps over 1.2 eV, it missed the refractive index measured below the gap by 3% on average."}, "notes": ["In a magnet one shift for all transitions is crude, and those within an ion's own shell, which colour many such crystals, are missing.", "The onsets share the error of HSE06's gap. In our tests on 44 magnetic insulators of 3d metals, HSE06 missed the measured gap, mostly an edge of absorption, by 0.7 eV on average, and was usually too wide.", "Coordinates of k are in the reciprocal axes of the conventional cell.", "The remaining notes are on the crystal's structure and ground state.", "In our tests on oxides of divalent Mn or Ni, the gap in r²SCAN with a U was mostly too narrow, by up to 1.8 eV.", "r²SCAN+U can choose the wrong magnetic order, or give one to a crystal that really has none."], "caution": "The crystal's structure or ground state is in some doubt; see the notes after the results.", "values": {"refractive_index_at_long_wavelengths": 2.37, "electronic_permittivity": 5.62, "refractive_index_at_589_nm": 2.56, "refractive_index_at_589_nm_by_polarisation": {"at 6° from c": 2.45, "along b": 2.45, "nearly perpendicular to the bc plane": 2.78}, "birefringence_at_long_wavelengths": 0.253, "birefringence_at_589_nm": 0.336, "abbe_number": null, "onset_of_direct_absorption_at_1_per_μm_eV": 2.38, "onset_above_band_gap_eV": 0.24, "onset_of_direct_absorption_at_10_per_μm_eV": 3.17, "direct_absorption_at_589_nm_per_μm": 0, "efficiency_of_an_ideal_solar_cell_0.5_μm_thick_by_direct_absorption_percent": 13.3}, "structure": {"cell": {"a": 18.335, "b": 7.157, "c": 6.753, "beta": 108.93}, "sites": [["Mn", "4g", 0, 0.2412, 0], ["Mn", "4i", 0.2524, 0, 0.5142], ["Nb", "4i", 0.1612, 0, 0.9607], ["V", "4i", 0.3472, 0, 0.0567], ["V", "8j", 0.0939, 0.2507, 0.5337], ["O", "4i", 0.0766, 0, 0.0466], ["O", "4i", 0.0983, 0, 0.6175], ["O", "4i", 0.242, 0, 0.203], ["O", "4i", 0.2669, 0, 0.8362], ["O", "4i", 0.4052, 0, 0.3812], ["O", "4i", 0.4221, 0, 0.9689], ["O", "8j", 0.0161, 0.2506, 0.3192], ["O", "8j", 0.1513, 0.2566, 0.8593], ["O", "8j", 0.1707, 0.2517, 0.4514]], "relaxed_in": "r²SCAN+U (U = 1.7 eV on Mn and 1 eV on V)", "starting_structure": "a calculated one from the Open Quantum Materials Database"}, "ground_state": {"method": "r²SCAN+U", "program": "dft", "energy_above_hull_meV_per_atom": 18, "magnetic_order": "ferromagnetic", "kind_of_order_is_decided_in_this_method": false}, "notes_on_the_results": {"notes": ["Every transition is moved up by 0.91 eV, which makes the least direct gap 2.18 eV, as in HSE06. The band gap in HSE06 is 2.14 eV, and without phonons nothing is absorbed between the two. The calculated cell is nearly 4 copies of a smaller one, whose bands it folds together, so the least direct gap here may be an indirect gap of that smaller cell.", "The transition across r²SCAN+U's least direct gap, at a point near k = (0.98, 0.28, −0.5) in this cell's folded zone, is forbidden or nearly so: its Kane energy 2|p|²/m is under 0.01 eV. The first transition at that point whose mean Kane energy is 1 eV or more lies 2.11 eV higher.", "The polarisations' onsets lie close together: their spread, from where one reaches 1 per μm to where all do, is 0.06 eV.", "Up to 9 eV, the mean ε₂, smoothed by 0.1 eV, has peaks of 4.1 at 3.6 eV, 6.7 at 5.0 eV and 5.7 at 7.2 eV.", "The mean index rises by 0.2091 from 656 to 486 nm, for an Abbe number of 7.5, which doesn't count, since the crystal absorbs at or near those wavelengths.", "Sunlight (AM1.5G) offers 11.7 mA/cm² above the band gap of 2.14 eV, of which a film 500 nm thick on a mirror, with no reflection at its front, absorbs 7.9. With only the radiative loss of a perfect absorber with that gap, a film's efficiency would be 13.3%.", "The remaining notes are on the crystal's structure and ground state.", "The magnetic order is undecided, since the lowest states are too close to rank with confidence.", "The gap depends on the order: in r²SCAN+U and on the same k-points, another state, with opposed spins and no net moment, has a gap that is 0.30 eV wider."]}, "run_times": {"this_property": ["HSE06 single point with band energies (36 atoms, 24 k-points, bands at 6 k-points, spin-polarised): 2.4 min on 16 vCPUs (Intel Xeon).", "r²SCAN+U single point with independent-particle optics (36 atoms, 120 k-points, 320 bands, k·p interpolation between the k-points, spin-polarised): 7.0 min on 16 vCPUs (Intel Xeon).", "r²SCAN+U single point with independent-particle optics (36 atoms, 120 k-points, 1 k-point for the optics, 105 empty bands, spin-polarised): 3.2 min on 16 vCPUs (Intel Xeon).", "Together these used 3.4 vCPU-hours."]}}